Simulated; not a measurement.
{"formula": "Y8C3O", "space_group": "R-3m", "property": "surface energy and work function", "of": {"face": "(1 0 -1 7)", "terminations": ["2 Y, with 2 Y at 1.19 Å, 2 C at 1.66 Å and 2 Y at 2.37 Å beneath it as cut", "2 Y, with 2 Y at 1.18 Å, CO at 1.65 Å and 2 Y at 2.37 Å beneath it as cut"]}, "method": {"name": "r²SCAN+rVV10 on a slab", "program": "dft", "known_error": "In our r²SCAN tests, work functions were 0.2 eV too low on average and up to 0.7 (37 faces of 16 crystals), and five elements' mean surface energies within 21% of measurement; compounds' are untested."}, "notes": ["The surface stress is rough: in our test on one face of a metal, it went from 0.8 to 1.9 N/m with the mesh and the thickness.", "Layers, chains or molecules can stay where the learned potential left them, with forces under the limit, so the outer atoms' moves are unsure.", "The cut isn't flat, but goes round some atoms.", "The cut breaks 10.8 Y–Y (3.41 to 3.60 Å), 2.7 Y–C (2.46 to 2.48 Å) and 0.9 Y–O (2.48 Å) bonds per nm², for the two new faces together.", "The slab's two sides differ, so its energy and stress are their means, and any pair of numbers is in the order of the terminations.", "The slab is bare and stoichiometric. A learned potential (PET-OMat) chose its cut and starting positions, from which r²SCAN+rVV10 relaxed it, with its middle held. A reconstruction may have been missed, and no other thickness was tried."], "caution": "Some of these results are doubtful; see the notes after them.", "values": {"mean_surface_energy_J_per_m2": 1.58, "work_function_eV": [3.37, 3.63], "mean_tensile_surface_stress_averaged_over_directions_N_per_m": 1.3, "outer_atoms_move_out_from_slab_middle_A": [{"Y": {"least": -1.45, "greatest": -0.32}}, {"Y": -0.32}]}, "structure": {"cell": {"a": 7.144, "c": 17.939}, "sites": [["Y", "6c", 0, 0, 0.2438], ["Y", "18h", 0.1653, 0.8347, 0.0913], ["C", "9d", 0.5, 0, 0.5], ["O", "3b", 0, 0, 0.5]], "relaxed_in": "r²SCAN+rVV10", "starting_structure": "a calculated one from the Alexandria database", "slab": {"atoms": 60, "thickness_A": 11.8, "surface_cell": {"a": 7.14, "b": 16.03, "gamma": 102.9}}}, "ground_state": {"method": "r²SCAN+rVV10", "program": "dft", "energy_above_hull_meV_per_atom": 29, "magnetic_order": "none"}, "notes_on_the_results": {"notes": ["Relaxing moves Y atoms by up to 1.8 Å, so the values are of a face that has rearranged, and may no longer end as it was cut.", "Another cut of this face gives 1.42 J/m², as the mean of its two sides."]}, "run_times": {"this_property": ["The learned potential PET-OMat, first guess at the structure, which DFT may not use (12 atoms): 8 s on 4 vCPUs (AMD EPYC).", "The learned potential PET-OMat, screening and relaxations of candidate slabs, 3 runs (at most 112 atoms): from 69 s (1 face) to 2.9 min (12 faces) on 16 vCPUs (AMD EPYC), summing to 5.3 min.", "r²SCAN+rVV10 relaxation in a fixed cell, 4 runs (cell with vacuum): from 31 s (24 atoms, 36 k-points, 6 steps) to 6.9 min (60 atoms, 18 k-points, 11 steps) on 16 vCPUs (Intel Xeon), summing to 16 min.", "r²SCAN+rVV10 single point, 7 runs: from 9 s (24 atoms, 64 k-points, cell with vacuum) to 5.1 min (60 atoms, 32 k-points, cell with vacuum) on 16 vCPUs, summing to 14 min.", "Together these used 9.4 vCPU-hours.", "These runs were for 4 cuts of its faces together."]}}